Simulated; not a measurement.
{"formula": "YSn2", "space_group": "Cmcm", "property": "surface energy and work function", "of": {"face": "(0 2 1)", "termination": "Sn, with Sn at 0.47 Å and Y at 1.24 Å beneath it as cut"}, "method": {"name": "r²SCAN on a slab", "program": "dft", "known_error": "In our r²SCAN tests, work functions were 0.2 eV too low on average and up to 0.7 (37 faces of 16 crystals), and five elements' mean surface energies within 21% of measurement; compounds' are untested."}, "notes": ["The surface stress is rough: in our test on one face of a metal, it went from 0.8 to 1.9 N/m with the mesh and the thickness.", "The cut breaks 14.5 Y–Sn (3.15 to 3.31 Å) and 7.3 Sn–Sn (2.95 to 3.08 Å) bonds per nm², for the two new faces together.", "The slab is bare and stoichiometric. A learned potential (PET-OMat) chose its cut and starting positions, from which r²SCAN relaxed it. A reconstruction may have been missed, and no other thickness was tried.", "The values leave out spin–orbit coupling."], "values": {"surface_energy_J_per_m2": 0.89, "work_function_eV": 4.35, "tensile_surface_stress_averaged_over_directions_N_per_m": 1.0, "outer_atoms_move_out_from_slab_middle_A": {"Sn": 0.02}}, "structure": {"cell": {"a": 4.394, "b": 16.661, "c": 4.323}, "sites": [["Y", "4c", 0, 0.1009, 0.25], ["Sn", "4c", 0, 0.4396, 0.25], ["Sn", "4c", 0, 0.7486, 0.25]], "relaxed_in": "r²SCAN", "starting_structure": "a calculated one from the Materials Project", "slab": {"atoms": 24, "thickness_A": 15.3, "surface_cell": {"a": 4.39, "b": 9.64, "gamma": 76.8}}}, "ground_state": {"method": "r²SCAN", "program": "dft", "energy_above_hull_meV_per_atom": 0, "magnetic_order": "none"}, "run_times": {"this_property": ["The learned potential PET-OMat, first guess at the structure, which DFT may not use (6 atoms): 7 s on 4 vCPUs (AMD EPYC).", "The learned potential PET-OMat, screening and relaxations of candidate slabs, 4 runs (at most 112 atoms): from 29 s (1 face) to 2.5 min (13 faces) on 16 vCPUs, summing to 4.1 min.", "r²SCAN relaxation in a fixed cell, 4 runs (cell with vacuum): from 17 s (12 atoms, 81 k-points, 4 steps) to 3.1 min (48 atoms, 27 k-points, 7 steps) on 16 vCPUs (AMD EPYC), summing to 5.2 min.", "r²SCAN single point, 6 runs: from 15 s (6 atoms, 1,365 k-points) to 2.5 min (48 atoms, 52 k-points, cell with vacuum) on 16 vCPUs (AMD EPYC), summing to 5.5 min.", "r²SCAN single point, 2 runs (6 atoms): 25 s (1,352 k-points) and 92 s (1,326 k-points) on 4 vCPUs (Intel Xeon).", "Together these used 4.1 vCPU-hours.", "These runs were for 4 cuts of its faces together."]}}